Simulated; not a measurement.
{"series": "Cu on Si's site in different crystals, at a charge of 0, as a scatterer of heat", "what_changes": "the host, in order of its own conductivity", "about": "These values are gathered from the members' own records, and the series may have further members that aren't given here. A pair of members is compared in the methods that have both. The methods disagree on it if two put it in opposite orders, each by more than any stated margin, and it's otherwise too close to tell if one is within that margin. Signs are counted likewise. A percentage is null where the mean size is within the margin. Agreement between methods doesn't show that they're right.", "quantities": [{"quantity": "the thermal resistivity that 1e20 defects per cm³ add at 300 K, in m K/kW", "methods_and_checks": ["Each value is from VASP's force constants in that method, our T-matrix for one defect, and phono3py's Boltzmann equation, with our own sum over the three lowest branches. HSE06 and PBEsol take part of their force constants from r²SCAN, so the three aren't independent. Scattering by free carriers is left out, and for dopants that give them the measured added resistivity is typically four times r²SCAN's. For other impurities r²SCAN's is typically off by a factor of 1.6, either way. Both missed our pass mark of 1.5. Defects nearly always lower the conductivity, so the tally of signs says little here."], "members": [{"member": "4H-SiC", "note": "It's at 2b (0.3333, 0.6667, 0.25).", "r²SCAN": 2.97, "HSE06": 3.02, "PBEsol": 3.2}, {"member": "3C-SiC", "r²SCAN": 2.55, "HSE06": 2.63, "PBEsol": 2.81}], "agreement": {"all methods": {"on_each_member's_sign": {"agree": 2, "disagree": 0}, "on_each_pair's_order": {"agree": 1, "disagree": 0}}, "HSE06 against r²SCAN": {"on_each_member's_sign": {"agree": 2, "disagree": 0}, "on_each_pair's_order": {"agree": 1, "disagree": 0}, "mean_difference": 0.065, "mean_absolute_difference_as_percent_of_the_mean_size": 2.4, "mean_absolute_difference_in_changes_between_members_as_percent_of_their_mean_size": 7.1}, "PBEsol against r²SCAN": {"on_each_member's_sign": {"agree": 2, "disagree": 0}, "on_each_pair's_order": {"agree": 1, "disagree": 0}, "mean_difference": 0.245, "mean_absolute_difference_as_percent_of_the_mean_size": 8.9, "mean_absolute_difference_in_changes_between_members_as_percent_of_their_mean_size": 7.1}}}, {"quantity": "the fall in the conductivity, as a mean over directions, at 300 K with 1e20 defects per cm³, in per cent", "methods_and_checks": ["Each value is from VASP's force constants in that method, our T-matrix for one defect, and phono3py's Boltzmann equation, with our own sum over the three lowest branches. HSE06 and PBEsol take part of their force constants from r²SCAN, so the three aren't independent. Scattering by free carriers is left out, and for dopants that give them the measured added resistivity is typically four times r²SCAN's. For other impurities r²SCAN's is typically off by a factor of 1.6, either way. Both missed our pass mark of 1.5. Defects nearly always lower the conductivity, so the tally of signs says little here."], "members": [{"member": "4H-SiC", "note": "It's at 2b (0.3333, 0.6667, 0.25).", "r²SCAN": 55.0, "HSE06": 57.8, "PBEsol": 57.1}, {"member": "3C-SiC", "r²SCAN": 54.9, "HSE06": 57.6, "PBEsol": 56.5}], "agreement": {"margin": 1.0, "all methods": {"on_each_member's_sign": {"agree": 2, "disagree": 0}, "on_each_pair's_order": {"agree": 0, "disagree": 0, "too_close_to_tell": 1}}, "HSE06 against r²SCAN": {"on_each_member's_sign": {"agree": 2, "disagree": 0}, "on_each_pair's_order": {"agree": 0, "disagree": 0, "too_close_to_tell": 1}, "mean_difference": 2.75, "mean_absolute_difference_as_percent_of_the_mean_size": 5.0, "mean_absolute_difference_in_changes_between_members_as_percent_of_their_mean_size": null}, "PBEsol against r²SCAN": {"on_each_member's_sign": {"agree": 2, "disagree": 0}, "on_each_pair's_order": {"agree": 0, "disagree": 0, "too_close_to_tell": 1}, "mean_difference": 1.85, "mean_absolute_difference_as_percent_of_the_mean_size": 3.4, "mean_absolute_difference_in_changes_between_members_as_percent_of_their_mean_size": null}}}, {"quantity": "the guest's mean stiffness against being moved alone, as a change in per cent from that of the atom that it replaces", "methods_and_checks": ["Each value is from VASP's force constants in that method, our T-matrix for one defect, and phono3py's Boltzmann equation, with our own sum over the three lowest branches. HSE06 and PBEsol take part of their force constants from r²SCAN, so the three aren't independent. Scattering by free carriers is left out, and for dopants that give them the measured added resistivity is typically four times r²SCAN's. For other impurities r²SCAN's is typically off by a factor of 1.6, either way. Both missed our pass mark of 1.5."], "members": [{"member": "4H-SiC", "note": "It's at 2b (0.3333, 0.6667, 0.25).", "r²SCAN": -60.0, "HSE06": -62.0, "PBEsol": -57.0}, {"member": "3C-SiC", "r²SCAN": -60.0, "HSE06": -63.0, "PBEsol": -58.0}], "agreement": {"margin": 2.0, "all methods": {"on_each_member's_sign": {"agree": 2, "disagree": 0}, "on_each_pair's_order": {"agree": 0, "disagree": 0, "too_close_to_tell": 1}}, "HSE06 against r²SCAN": {"on_each_member's_sign": {"agree": 2, "disagree": 0}, "on_each_pair's_order": {"agree": 0, "disagree": 0, "too_close_to_tell": 1}, "mean_difference": -2.5, "mean_absolute_difference_as_percent_of_the_mean_size": 4.2, "mean_absolute_difference_in_changes_between_members_as_percent_of_their_mean_size": null}, "PBEsol against r²SCAN": {"on_each_member's_sign": {"agree": 2, "disagree": 0}, "on_each_pair's_order": {"agree": 0, "disagree": 0, "too_close_to_tell": 1}, "mean_difference": 2.5, "mean_absolute_difference_as_percent_of_the_mean_size": 4.2, "mean_absolute_difference_in_changes_between_members_as_percent_of_their_mean_size": null}}}]}